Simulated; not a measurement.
{"formula": "CsFeSbCl6", "space_group": "C2", "property": "band gap", "method": {"name": "HSE06, without phonons or spin–orbit coupling, but for the values that name the coupling", "program": "dft", "known_error": "In our tests on 44 magnetic insulators of 3d metals, HSE06 missed the measured gap, mostly an edge of absorption, by 0.7 eV on average, and was usually too wide."}, "notes": ["The least direct gap is taken within one spin.", "HSE06's band edges were sought on its k-mesh, at points where the ground state's bands lie at or near their edges, and where its own levels pointed to a narrower gap. So a place that symmetry doesn't fix is usually taken from those bands, and is only rough.", "Excitations within a partly filled d shell can absorb light far below this gap.", "That is with the moments along c, and is only an estimate, since a magnet's band edges may be other states in the two methods.", "Coordinates of k are in the reciprocal axes of the conventional cell.", "The remaining notes are on the crystal's structure and ground state.", "r²SCAN+U+rVV10 can choose the wrong magnetic order, or give one to a crystal that really has none.", "With a U, an order of the d orbitals can distort a crystal far more than it really does."], "caution": "The crystal's structure or ground state is in some doubt; see the notes after the results.", "structure": {"cell": {"a": 6.624, "b": 11.685, "c": 7.683, "beta": 90.32}, "sites": [["Cs", "2a", 0, 0, 0], ["Fe", "2b", 0, 0.3339, 0.5], ["Sb", "2b", 0, 0.6662, 0.5], ["Cl", "4c", 0.126, 0.4873, 0.3065], ["Cl", "4c", 0.1647, 0.1889, 0.311], ["Cl", "4c", 0.1891, 0.8173, 0.309]], "relaxed_in": "r²SCAN+U+rVV10 (U = 2.5 eV on Fe)", "starting_structure": "a calculated one from the Alexandria database"}, "values": {"band_gap_eV": 3.56, "gap_type": "indirect", "valence_top_at": "zone-boundary point k = (0, 0, 0.5)", "conduction_bottom_at": "near k = (0.5, 0.06, −0.5)", "least_direct_gap_eV": 3.7, "least_direct_gap_at": "near k = (0.01, 0.48, 0.3)", "band_gap_with_spin_orbit_eV": 3.54, "sizes_of_the_largest_moments_within_atomic_spheres_μB": {"Fe": 3.62}}, "ground_state": {"method": "r²SCAN+U+rVV10", "program": "dft", "energy_above_hull_meV_per_atom": 66, "band_gap_eV": 2.88, "band_gap_with_spin_orbit_eV": 2.85, "magnetic_order": "ferromagnetic", "kind_of_order_is_decided_in_this_method": false}, "notes_on_the_results": {"notes": ["Both edges belong to the minority spin.", "The gap with spin–orbit coupling is HSE06's, less the 0.02 eV that the coupling takes from the gap in r²SCAN+U+rVV10 on this structure.", "The remaining notes are on the crystal's structure and ground state.", "The crystal's relaxation began in space group P312 with 9 atoms in the primitive cell, and didn't keep that symmetry.", "The magnetic order is undecided, since the lowest states are too close to rank with confidence."]}, "run_times": {"this_property": ["HSE06 single point with band energies (9 atoms, 24 k-points, bands at 2 k-points, spin-polarised): 69 s on 16 vCPUs (Intel Xeon)."]}}